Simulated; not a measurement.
{"title": "COF₂ breaking its C–F bond, on bare AlN(10-10)", "sort": "an etchant's dissociation", "process": "chemical etching, by neutral molecules or atoms in a vacuum, with no ions, light or solvent", "equation": "the surface + COF₂(g) → COF (on 1 Al and 1 N) + F (on 1 Al), with the surface's Al86–N91 formed, and Al86–N92 parted", "notation": "A star marks an atom that is bound to the rest of the solid, a dot a dangling bond, and (g) one molecule or atom in the gas.", "surface": "bare AlN(10-10).", "molecules": ["COF₂, carbonyl fluoride"], "series": [{"series": "A molecule breaks one of its bonds on a bare surface (the surface: bare AlN(10-10))", "what_changes": "the etchant", "here": "COF₂"}, {"series": "A molecule breaks one of its bonds on a bare surface (the etchant: COF₂)", "what_changes": "the surface and its site", "here": "bare AlN(10-10)"}], "method": {"slab": "The slab was cut from the bulk crystal, with 4 bilayers and a bare, relaxed back. The lowest 2 are held. For this record DFT relaxed all but the 48 held atoms of the slab's 96 (Al₄₈N₄₈), in a periodic cell of 10.56 by 9.95 Å at 118° (0.93 nm²) that is 25 Å high. The cell's sides and the held atoms' places were set beforehand, with our DFT code, another plane-wave PAW code.", "dft": "Plane-wave PAW DFT in VASP 6.6.1, with a cutoff of 500 eV, the Γ point alone, Gaussian smearing of 0.01 eV and a dipole correction. Each gas is one molecule in a box, at the same cutoff. The PAW datasets are VASP's Al, C_GW_new, F_GW_new, N_GW_new and O_GW_new, whose projectors are applied in real space on slabs. Structures were converged on r²SCAN+rVV10's own forces, to 0.03 eV/Å unless a doubt says otherwise, by our optimiser, in which a learned potential only chooses the next point. Each energy is then a single point from a fresh start, with its total moment held at a whole number. Where a closed shell on a slab had orbitals that polarise easily, or a narrow gap, a start with opposed moments was tried too, and a triplet if that won, if the gap was narrow or, in r²SCAN+rVV10, if one atom had filled and empty levels close together. A molecule with a small gap was tried at other total moments. Other methods began from r²SCAN+rVV10's moments, and on a slab kept an open shell's total. The lowest state is given, and that search can miss a lower one. The values in HSE06-D3(BJ), rev-vdW-DF2 and RPBE are such single points on r²SCAN+rVV10's structures, and not those methods' own minima or saddles. RPBE has no dispersion term, so can put a state that dispersion binds, as it does a large adsorbed molecule, far too high. Short launches in RPBE start each run, seed its spins, and print the charges of r²SCAN+rVV10's orbitals, which they then hold still. Their energies and forces, of which VASP can warn, aren't used. HSE06's exact exchange is on VASP's coarser grid (PRECFOCK = Fast), which by an estimate puts about 1% of such cases off by 0.02 to 0.05 eV, or over 10% of a small value.", "search": "Paths were searched with the potential PET-MAD (PET-MAD-S 1.6, learned from r²SCAN without spin), with D3(BJ) added. From 3 choices of reacting atoms it relaxed 110 poses with the bonds half made, tried to climb from 16 of them to saddles, and drove the bonds from 10 other starts, and found 12 paths, repeats included. One of the lowest paths was then tried in DFT. A lower path, or another reaction altogether, may exist. Any barrier between the gas and the path's start wasn't searched for in DFT. Beside those counts, a second search from 37 new starts, with another learned potential, offered DFT no further path. The lowest product was sought from poses of the whole gas, and then by 201 relaxations in another learned potential, with the fragments set down at random sites or as in like cases' products. DFT relaxed 2 of the forms that those searches gave. The times that are listed leave out those searches' runs on the potentials.", "zero_point_terms": "They are harmonic, from the vibrations of 12 atoms at and around the reacting bonds, with all the others held. DFT's are from central differences of 0.03 Å, which soften the turning of an X–H, so that a free H₂'s or HF's reads up to about 200i cm⁻¹. "}, "known_errors": ["This sort of step hasn't been checked against measurements. Where 17 saddles from the same search were set against experiments, mostly for small molecules on silicon and metals, r²SCAN+rVV10's energy from the gas was off by 0.38 eV on average (70% of their mean size), and too low in 16. These checks, and any counts of repeated searches, are from calculations in our DFT code, another code. The quickest 26 of 28 steps that were searched afresh in both codes had the same sort of outcome, though in one a search found only a part of the path. Their r²SCAN+rVV10 barriers and other energies differed by a mean 0.018 eV (under 2%), and by at most 0.05 eV but for two reaction energies (0.13 and 0.28 eV), whose searches probably found different products. The other 2 weren't compared.", "In a random 44 steps with a whole barrier, a harder search from another seed moved that by a mean 0.04 eV (3%), and lowered no highest saddle by over 0.05 eV, but in two it found only a barrier 0.3 or 0.5 eV (5 or 48%) higher. Of eight with a partial or stray path, it lowered one by 1.05 eV (75% of those barriers' mean). Of 11 with no barrier, it gave a saddle in one. ", "Energies are electronic ones, extrapolated to no smearing, with no zero-point, thermal or entropy terms and no spin–orbit coupling. They hold for this slab and coverage, and the slab's size wasn't varied for this case."], "doubts": ["Some of these results are doubtful; see the notes after them."], "reacting_bonds": {"mechanism_searched": "One C–F bond parts. The halves were drawn towards open atoms of the surface, but are free to end anywhere, or to part further.", "site_and_mechanism": "with F drawn to Al and C to N", "bonds_to_break": ["F99–C97"], "pairs_that_the_search_drew_together": ["Al85–F99", "N92–C97"]}, "outcome": "No barrier was found along this path. DFT followed it downhill to the reacted state. It starts 0.30 eV below the reactants apart, with the gas's nearest atom 3.3 Å from one of the surface's.", "values": [{"quantity": "barrier from the path's start to its end", "definition": "No saddle was found, in r²SCAN+rVV10. The other methods didn't test that.", "eV": {"r²SCAN+rVV10": 0.0}}, {"quantity": "reaction energy", "definition": "The energy of the path's end less that of the reactants apart. It's negative where the step releases energy. The product is the minimum in which this path ends, and may not be the lowest.", "eV": {"r²SCAN+rVV10": -5.23, "HSE06-D3(BJ)": -5.04, "rev-vdW-DF2": -4.84, "RPBE": -4.14}, "agreement": "The slab's 3 methods with dispersion agree on the sign, and span 0.39 eV, or 7% of r²SCAN+rVV10's value. RPBE, without dispersion, has the same sign as r²SCAN+rVV10.", "zero_point_term_to_add_eV": {"r²SCAN+rVV10": 0.03}}], "notes": ["A separate search over sites and conformers found no product of this equation alone that lies more than 0.05 eV below this path's."], "states": {"about": "All of these are r²SCAN+rVV10's, unless a key names another method. An atom's number is its place in the cell, and a bonded neighbour is any atom within about 1.3 times the sum of the covalent radii, which at a saddle can be a mere contact. Energies count from the surface before the step, with any arriving gas far away. Stiff vibrations are the harmonic ones above 1300 cm⁻¹, of the atoms around the reacting bonds alone. A slab's gap and edges are those of the whole thin slab at its k-points, surface states and underside included, so they aren't the material's own. Where a molecule has no bound empty level, its LUMO is a state of its box. The dipole is the whole cell's, and is positive where its positive end is on top. Bader's charges are from VASP's smooth valence density, in basins that critic2 found, and in tests lay up to 0.23 e from those of our DFT code (about 6% of Si's, and 10% of H's). ", "in_order": [{"state": "the surface before the step", "is": "a minimum", "bonded_neighbours_Å": {"Al85": "N91 1.76, N81 1.83, N79 1.83", "N92": "Al86 1.76, Al75 1.83, Al73 1.83"}, "bader_charges_e": {"Al85": 2.34, "N92": -2.33}, "gap_eV": {"r²SCAN+rVV10": 3.12, "HSE06-D3(BJ)": 3.89}, "band_edges_from_the_vacuum_eV": {"r²SCAN+rVV10": {"highest_filled": -5.85, "lowest_empty": -2.73}, "HSE06-D3(BJ)": {"highest_filled": -6.34, "lowest_empty": -2.45}}, "dipole_e_Å": -0.01}, {"state": "the arriving gas", "is": "a molecule of COF₂", "lengths_Å": {"F99–C97": 1.32}, "stiff_vibrations_per_cm": [1967], "bonded_neighbours_Å": {"C97": "O98 1.17, F99 1.32, F100 1.32", "F99": "C97 1.32"}, "bader_charges_e": {"C97": 2.46, "F99": -0.65}, "homo_lumo_gap_eV": {"r²SCAN+rVV10": 7.49, "HSE06-D3(BJ)": 9.05}}, {"state": "the path's start", "is": "no minimum, but the point from which DFT's free relaxation began, as the potential's search placed it", "energy_eV": -0.3, "lengths_Å": {"F99–C97": 1.32, "Al85–F99": 3.58, "N92–C97": 3.32}}, {"state": "the path's end", "is": "a minimum", "energy_eV": -5.23, "lengths_Å": {"F99–C97": 3.39, "Al85–F99": 1.67, "N92–C97": 1.29}, "stiff_vibrations_per_cm": [1345, 1589], "bonded_neighbours_Å": {"Al85": "F99 1.67, N91 1.91, N79 1.93, N81 1.93", "N92": "C97 1.29, Al73 1.88, Al75 1.89", "C97": "O98 1.28, N92 1.29, F100 1.33", "F99": "Al85 1.67"}, "bader_charges_e": {"Al85": 2.44, "N92": -1.89, "C97": 2.21, "F99": -0.87, "sum over the atoms from the gas": -0.68}, "gap_eV": {"r²SCAN+rVV10": 3.2, "HSE06-D3(BJ)": 3.98}, "dipole_e_Å": -0.42, "other_bonds_since_the_reactants": "Al86–N91 and Al86–O98 formed, and Al86–N92 parted"}]}, "structures": {"about": "Positions in Å of the reacting groups and the atoms that hold them, with the vacuum along +z. The minima and saddles are r²SCAN+rVV10's. The slab is periodic in its plane, so two bonded atoms may be printed a cell apart.", "the path's start": "Al73 -2.33 4.37 14.10; Al75 0.40 5.83 14.10; N79 -3.22 6.05 14.02; N81 -0.49 7.51 14.02; Al85 -2.21 7.44 14.66; Al86 -4.55 11.82 14.66; N91 -3.03 8.98 14.86; N92 -0.69 4.59 14.89; C97 -0.99 4.88 18.18; O98 -1.62 3.91 18.37; F99 -1.47 6.07 17.88; F100 0.32 5.00 18.28", "the path's end": "Al73 -2.36 4.41 14.07; Al75 0.38 5.93 14.06; N79 -3.21 6.12 14.03; N81 -0.57 7.57 14.03; Al85 -2.27 7.53 14.96; Al86 -4.09 10.90 14.91; N91 -3.16 9.21 14.78; N92 -0.71 4.67 14.94; C97 -0.30 4.23 16.09; O98 0.08 3.05 16.39; F99 -2.07 7.09 16.55; F100 -0.17 5.06 17.12"}, "notes_on_the_results": {"doubts": ["The path's own product is bonded to its own periodic image, in a chain along the surface. "]}, "run_times": ["search for the step's paths with the learned potential PET-MAD and D3(BJ) (100 atoms): 569 s on 16 vCPUs (AMD EPYC).", "starts for a second search with the learned potential PET-MAD and D3(BJ) (100 atoms): 288 s on 8 vCPUs (AMD EPYC).", "searches for saddles and their ends with a learned potential, and not DFT (100 atoms): 38 s on one shared H100.", "r²SCAN+rVV10 relaxation in VASP, with the learned potential PET-MAD choosing the steps (96 atoms): 227 s on 16 vCPUs (AMD EPYC).", "r²SCAN+rVV10 single point in VASP, after a rough start in RPBE, 5 runs (96 to 100 atoms): 160 to 265 s each on 32 vCPUs (AMD EPYC, Intel Xeon).", "r²SCAN+rVV10 relaxation of a molecule in VASP, with the learned potential PET-MAD choosing the steps (4 atoms): 619 s on 8 vCPUs (AMD EPYC).", "r²SCAN+rVV10 single point of a molecule in VASP, after a rough start in RPBE (4 atoms): 80 s on 8 vCPUs (AMD EPYC).", "r²SCAN+rVV10 search for saddles and their ends in VASP, with the learned potential PET-MAD choosing the steps (100 atoms): 1,538 s on 32 vCPUs (AMD EPYC).", "r²SCAN+rVV10 relaxation in VASP, with the learned potential PET-MAD choosing the steps, 2 runs (100 atoms): 205 to 216 s each on 32 vCPUs (AMD EPYC, Intel Xeon).", "rev-vdW-DF2 single point of a molecule in VASP, after a rough start in RPBE (4 atoms): 43 s on 8 vCPUs (AMD EPYC).", "RPBE single point of a molecule in VASP, after a rough start in RPBE (4 atoms): 26 s on 8 vCPUs (AMD EPYC).", "HSE06-D3(BJ) single point of a molecule in VASP, after a rough start in RPBE (4 atoms): 36 s on 8 vCPUs (AMD EPYC).", "rev-vdW-DF2 single point in VASP, after a rough start in RPBE, 2 runs (96 to 100 atoms): 109 to 252 s each on 16 vCPUs (AMD EPYC, Intel Xeon).", "RPBE single point in VASP, after a rough start in RPBE, 2 runs (96 to 100 atoms): 88 to 148 s each on 16 vCPUs (AMD EPYC, Intel Xeon).", "HSE06-D3(BJ) single point in VASP, after a rough start in RPBE, 2 runs (96 to 100 atoms): 441 to 527 s each on 32 vCPUs (AMD EPYC).", "r²SCAN+rVV10 force constants by finite differences in VASP, 2 runs (96 to 100 atoms): 1,421 to 2,158 s each on 32 vCPUs (AMD EPYC, Intel Xeon).", "r²SCAN+rVV10 force constants by finite differences in VASP (4 atoms): 555 s on 8 vCPUs (AMD EPYC)."]}